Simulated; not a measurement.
{"formula": "Ag3BiTe3", "space_group": "R-3", "property": "electronic permittivity and Born charges", "method": {"name": "HSE06 perturbation theory, with the ions held, on the structure from r²SCAN+rVV10", "program": "dft", "known_error": "In our tests of HSE06 on 19 crystals without moments, the electronic permittivity was typically 2% from the measured one, and at worst 35% too low."}, "notes": ["The structure's stability wasn't tested in HSE06.", "The remaining notes are on the crystal's structure and ground state.", "The ground state's two gaps alone don't show whether spin–orbit coupling has inverted the bands.", "r²SCAN+rVV10 puts Cu's and Ag's filled d levels too high, so such a compound's gap is typically 0.6 to 1.1 eV too narrow, and can close.", "With spin–orbit coupling a gap in r²SCAN+rVV10 is usually too narrow, unless the bands are inverted, so it needn't be nearer the real one than the gap without."], "caution": "Some of these results are doubtful; see the notes after them.", "values": {"electronic_permittivity": null, "refractive_index": null, "principal_refractive_indices": null, "birefringence": null, "reflectance_below_the_gap": null, "electronic_polarisability_Å3_per_formula_unit": null, "electronic_permittivity_tensor": null, "born_charges_e": null}, "structure": {"cell": {"a": 7.717, "c": 22.679}, "sites": [["Ag", "18f", 0.0085, 0.3693, 0.3658], ["Bi", "6c", 0, 0, 0.1681], ["Te", "18f", 0.0005, 0.685, 0.4256]], "relaxed_in": "r²SCAN+rVV10", "starting_structure": "a calculated one from the Alexandria database"}, "ground_state": {"method": "r²SCAN+rVV10", "program": "dft", "energy_above_hull_meV_per_atom": 35, "magnetic_order": "none"}, "notes_on_the_results": {"notes": ["Those differ slightly, which adds to the error of any difference between the runs, and can by itself fail a check.", "The numbers that follow are only as calculated, and are too unsure to count as results. The response to a field didn't converge with the k-points of our usual mesh, and no finer one was run.", "Electronic permittivity ε∞, with the ions held: 16.22 in the plane of a and b and 14.84 along c, with a mean of 15.76. Well below the gap and above the vibrations, the mean gives a refractive index of 3.970, and the birefringence is 0.174, with the lower index for a field along c.", "Born charges in e, as means over directions: Ag +1.59 (principal values +0.98, +1.72 and +2.08), Bi +6.91 (principal values +4.87, +7.93 and +7.93), Te −3.90 (principal values −5.28, −4.65 and −1.76).", "Where the gap without exact exchange is narrow or closed, as it is here, HSE06's electronic permittivity can be far off.", "Spin–orbit coupling may invert the bands, and these values, which leave it out, could then be far off."]}, "run_times": {"this_property": ["HSE06 single point (14 atoms, 25 k-points): 40 s on 16 vCPUs (Intel Xeon).", "HSE06 DFPT permittivity and Born charges with their ground state (14 atoms, 25 k-points): 18 min on 32 vCPUs (Intel Xeon).", "r²SCAN DFPT permittivity and Born charges with their ground state (14 atoms, 25 k-points): 4.2 min on 16 vCPUs (Intel Xeon).", "r²SCAN DFPT permittivity and Born charges with their ground state (14 atoms, 4×4×4 k-mesh, 7×7×7 k-mesh for the density and further k-points of its own for the field's response): 4.1 min on 16 vCPUs (AMD EPYC).", "Together these used 12 vCPU-hours."]}}